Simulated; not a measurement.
{"formula": "RaEu2NiO5", "space_group": "Immm", "property": "Mössbauer parameters", "of": {"nucleus": "151Eu"}, "method": {"name": "r²SCAN", "program": "dft", "known_error": "In our tests its isomer shifts missed 26 measured ones by 1.3 mm/s on average, of a range of 14."}, "notes": ["The parameters are for atoms at rest. Velocities are for the γ ray of 21.54 keV. They are calculated without the U, on the structure and in the magnetic order that r²SCAN+U gave. The coupling is eQVzz, for the ground level's tabulated quadrupole moment Q of +903 mb (Stone, IAEA, INDC(NDS)-0833, 2021).", "The isomer shift is against EuF₃, from the density at the nucleus by a straight line that is fitted to the measured shifts of 26 sites. It spreads the shifts of Eu(II) about half as widely again as they are measured. For Eu(III) it has held only in oxides and a fluoride. Beside Cl and Br, r²SCAN left that ion partly divalent, and its shift 4 mm/s too low. We haven't compared this nucleus's calculated couplings with measured ones.", "Spin–orbit coupling is left out, which can move the gradients at and beside Eu. In our tests it moved some heavy elements' by next to nothing, and Bi's in Bi₂Se₃ by over half.", "The gradients are those of the magnetic state, whose order, uneven filling of the orbitals or slight distortion can give a site a gradient or an asymmetry that the structure's symmetry forbids.", "The line was fitted to shifts from −13.6 to +0.8 mm/s, so one outside that range may be further off.", "The remaining notes are on the crystal's structure and ground state.", "Nearly all the compounds of Ra from which the hull is built are copies of like elements' compounds, so a missing competing phase is likelier than usual.", "r²SCAN puts Eu's filled 4f levels too high, which narrows the gap of a compound of divalent Eu or closes it, and its volume can be 5% too small. It also binds trivalent Eu too weakly, by about 0.6 eV for each Eu atom beyond its usual error, in our test against measurement.", "Beside the open 4f shell of trivalent Ce, Eu or Yb, the gap in r²SCAN+U usually opens at the 4f levels, and was 4 to 8 times too narrow in our tests on five oxides.", "r²SCAN+U can choose the wrong magnetic order, or give one to a crystal that really has none."], "caution": "The crystal's structure or ground state is in some doubt; see the notes after the results.", "structure": {"cell": {"a": 3.839, "b": 5.908, "c": 11.525}, "sites": [["Ra", "2a", 0, 0, 0], ["Eu", "4j", 0.5, 0, 0.2972], ["Ni", "2c", 0.5, 0.5, 0], ["O", "2d", 0.5, 0, 0.5], ["O", "8l", 0, 0.2373, 0.3532]], "relaxed_in": "r²SCAN+U (U = 2.4 eV on Ni)", "starting_structure": "a guess, made by putting other elements into another crystal's structure, with its cell estimated from like compounds, by learned potentials and a fit to DFT's volumes"}, "values": {"sites": {"Eu": {"isomer_shift_mm_per_s": 1.0, "quadrupole_coupling_mm_per_s": null}}}, "ground_state": {"method": "r²SCAN+U", "program": "dft", "energy_above_hull_meV_per_atom": 0, "magnetic_order": "antiferromagnetic"}, "notes_on_the_results": {"notes": ["At Eu the calculation gives a quadrupole coupling eQVzz of +6.83 mm/s, from Vzz = +5.44 along a and η = 0.95, with Vzz in 10²¹ V/m².", "No quadrupole coupling is given as a value, since the f shell isn't half full, and this calculation can't be relied on for which of its orbitals are filled.", "No hyperfine field is given, since in our tests at Eu and Gd its contact part was 3 to 8 times the whole measured field.", "The remaining notes are on the crystal's structure and ground state.", "Its Eu has a moment of about 6 μB, which marks it as trivalent, or nearly so. The real trivalent ion has no moment in its ground state, since its orbital moment, which is left out here, cancels its spin. r²SCAN+U also puts its one empty majority-spin 4f level at or just above the Fermi level, which closes any real gap or makes it far too narrow.", "The electrons with a U may settle in several states, and this is the lowest that a search found in this cell."]}, "run_times": {"this_property": ["r²SCAN single point (18 atoms, 36 k-points, spin-polarised): 3.9 min on 4 vCPUs (Intel Xeon).", "r²SCAN single point, 2 runs (18 atoms, spin-polarised): 2.5 min (162 k-points) and 15 min (384 k-points) on 16 vCPUs (Intel Xeon).", "r²SCAN single point with electric field gradients, 2 runs (18 atoms, spin-polarised): 6.1 min (384 k-points) and 20 min (784 k-points) on 16 vCPUs (Intel Xeon).", "Together these used 12 vCPU-hours."]}}